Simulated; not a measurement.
{"material": "amorphous La₀.₆Tm₀.₄O₁.₅ on 4H-SiC", "family": "amorphous insulators on GaN and silicon carbide", "design": {"channel": "4H-SiC", "host": "La", "guest": "Tm", "share": 0.4, "nitrogen": 0}, "what": "one periodic stack of amorphous La₀.₆Tm₀.₄O₁.₅ and 4H-SiC(0001), with two interfaces", "formula": "La20Tm14C120H24O63Si120", "method": "Quenched from the melt with the learned potential PET-MAD, and partly relaxed in r²SCAN (our DFT code) with the channel's inner planes held. The barriers use this stack's line-up, HSE06 edges for the channel, and dielectric-dependent PBE0 edges for the vibrating glass. The channel is two mirrored halves, whose backs are capped with hydrogen and face each other across a gap.", "check_against_measurements": {"summary": "Barriers for holes were compared with 18 photoemission values from three groups, mostly of simple oxides on GaN. A change of insulator within one group's values was 0.63 eV off, against 1.03 eV for predicting no change, but among the metal oxides alone it was hardly better than predicting no change. Barriers for electrons failed the same check (1.6 eV off, no better than no change), and oxynitrides, the interface's own dipole and the other properties are unchecked.", "properties": {"barrier for holes": {"bar": "missed, with an error in a change of 0.63 eV, where 0.5 was allowed and predicting no change gives 1.03", "least_change_taken_as_resolved": "0.65 eV"}}, "failed": {"barrier for electrons": "an error in a change of 1.63 eV, against a bar of 0.50 and 1.60 for predicting no change"}}, "known_limit": "Against 12 measured cases on GaN and SiC, ten of this method's conduction edges were within about 0.8 eV, as often high as low. MgO's was about 3 eV too low, and that of an oxide of Al and Ti 1.5 eV too high. So a change in the barrier for electrons between insulators was no better than predicting none. Where our DFT code holds a lanthanide's 4f shell in the core, it uses pslibrary's PAW files with an added f projector. That projector was set by agreement with VASP, so a repeat in VASP isn't wholly independent.", "caveats": ["The learned potential treated Tm as Lu. DFT has Tm with its 4f shell in the core, so the edges leave out any 4f levels.", "By our own rule, a cell is partly crystallised if its cations' strongest Bragg peak is over half a perfect crystal's. Glassy ones have 0.15 to 0.4 of it, and some lie between.", "The hybrid's gaps of these glasses can miss those of real films by about 2 eV either way. Silica's is 9.9 eV against a measured 8.9 (Afanas'ev and Stesmans, 2000), and MgO's barriers on GaN are 2.3 eV for holes and 0.1 for electrons, against a measured 1.2 and 2.8 (Supardan and colleagues, 2019)."], "quench_ps": 14.1, "partly_crystallised": false, "strongest_bragg_peak_of_the_cations": 0.475, "barriers_ev": {"electrons": 0.011, "holes": 2.232}, "r2scan_gap_at_one_k_point_ev": 1.132, "largest_force_left_ev_angstrom": 0.063, "structure_from_learned_potential": {"lattice_angstrom": [[9.228, 5.328, 0.0], [-9.228, 5.328, 0.0], [0.0, 0.0, 45.294]], "sites_fractional": [["Si", 0.0021, 0.4992, 0.6055], ["Si", 0.1625, 0.8292, 0.6063], ["Si", 0.0024, 0.0031, 0.6049], ["Si", 0.1663, 0.3323, 0.6043], ["Si", 0.3316, 0.6655, 0.6064], ["Si", 0.3353, 0.1688, 0.605], ["Si", 0.501, 0.5043, 0.6058], ["Si", 0.6593, 0.8333, 0.6046], ["Si", 0.4936, 0.9963, 0.6066], ["Si", 0.6703, 0.3432, 0.6055], ["Si", 0.83, 0.6758, 0.6044], ["Si", 0.8293, 0.1655, 0.6065], ["C", 0.1659, 0.6659, 0.5918], ["C", 0.3295, 0.9985, 0.5921], ["C", 0.1681, 0.1676, 0.5908], ["C", 0.3323, 0.5004, 0.5915], ["C", 0.4946, 0.8332, 0.5911], ["C", 0.5011, 0.3364, 0.5916], ["C", 0.6632, 0.669, 0.5904], ["C", 0.8324, 0.0007, 0.5921], ["C", 0.6637, 0.1682, 0.5929], ["C", 0.8372, 0.5073, 0.5919], ["C", 0.0006, 0.8362, 0.5911], ["C", 0.9973, 0.331, 0.5916], ["Si", 0.1667, 0.6667, 0.5499], ["Si", 0.3326, 0.9994, 0.55], ["Si", 0.167, 0.1667, 0.5493], ["Si", 0.3334, 0.5004, 0.5497], ["Si", 0.4986, 0.8332, 0.5496], ["Si", 0.5001, 0.3338, 0.5497], ["Si", 0.6657, 0.6669, 0.5492], ["Si", 0.8332, 0.0003, 0.5499], ["Si", 0.6659, 0.1667, 0.5503], ["Si", 0.8342, 0.5014, 0.5498], ["Si", 0.0004, 0.8339, 0.5495], ["Si", 0.9992, 0.3327, 0.5497], ["C", 0.1667, 0.5, 0.5357], ["C", 0.3333, 0.8333, 0.5357], ["C", 0.1667, 1.0, 0.5357], ["C", 0.3333, 0.3333, 0.5357], ["C", 0.5, 0.6667, 0.5357], ["C", 0.5, 0.1667, 0.5357], ["C", 0.6667, 0.5, 0.5357], ["C", 0.8333, 0.8333, 0.5357], ["C", 0.6667, 1.0, 0.5357], ["C", 0.8333, 0.3333, 0.5357], ["C", 0.0, 0.6667, 0.5357], ["C", 0.0, 0.1667, 0.5357], ["Si", 0.1667, 0.5, 0.4938], ["Si", 0.3333, 0.8333, 0.4938], ["Si", 0.1667, 1.0, 0.4938], ["Si", 0.3333, 0.3333, 0.4938], ["Si", 0.5, 0.6667, 0.4938], ["Si", 0.5, 0.1667, 0.4938], ["Si", 0.6667, 0.5, 0.4938], ["Si", 0.8333, 0.8333, 0.4938], ["Si", 0.6667, 1.0, 0.4938], ["Si", 0.8333, 0.3333, 0.4938], ["Si", 0.0, 0.6667, 0.4938], ["Si", 0.0, 0.1667, 0.4938], ["C", 0.1667, 0.6667, 0.4799], ["C", 0.3333, 0.0, 0.4799], ["C", 0.1667, 0.1667, 0.4799], ["C", 0.3333, 0.5, 0.4799], ["C", 0.5, 0.8333, 0.4799], ["C", 0.5, 0.3333, 0.4799], ["C", 0.6667, 0.6667, 0.4799], ["C", 0.8333, 0.0, 0.4799], ["C", 0.6667, 0.1667, 0.4799], ["C", 0.8333, 0.5, 0.4799], ["C", 0.0, 0.8333, 0.4799], ["C", 0.0, 0.3333, 0.4799], ["Si", 0.1667, 0.6667, 0.4382], ["Si", 0.3333, 0.0, 0.4382], ["Si", 0.1667, 0.1667, 0.4382], ["Si", 0.3333, 0.5, 0.4382], ["Si", 0.5, 0.8333, 0.4382], ["Si", 0.5, 0.3333, 0.4382], ["Si", 0.6667, 0.6667, 0.4382], ["Si", 0.8333, 0.0, 0.4382], ["Si", 0.6667, 0.1667, 0.4382], ["Si", 0.8333, 0.5, 0.4382], ["Si", 0.0, 0.8333, 0.4382], ["Si", 0.0, 0.3333, 0.4382], ["C", 1.0, 0.5, 0.4245], ["C", 0.1667, 0.8333, 0.4245], ["C", 0.0, 0.0, 0.4245], ["C", 0.1667, 0.3333, 0.4245], ["C", 0.3333, 0.6667, 0.4245], ["C", 0.3333, 0.1667, 0.4245], ["C", 0.5, 0.5, 0.4245], ["C", 0.6667, 0.8333, 0.4245], ["C", 0.5, 1.0, 0.4245], ["C", 0.6667, 0.3333, 0.4245], ["C", 0.8333, 0.6667, 0.4245], ["C", 0.8333, 0.1667, 0.4245], ["Si", 1.0, 0.5, 0.3827], ["Si", 0.1667, 0.8333, 0.3827], ["Si", 0.0, 0.0, 0.3827], ["Si", 0.1667, 0.3333, 0.3827], ["Si", 0.3333, 0.6667, 0.3827], ["Si", 0.3333, 0.1667, 0.3827], ["Si", 0.5, 0.5, 0.3827], ["Si", 0.6667, 0.8333, 0.3827], ["Si", 0.5, 1.0, 0.3827], ["Si", 0.6667, 0.3333, 0.3827], ["Si", 0.8333, 0.6667, 0.3827], ["Si", 0.8333, 0.1667, 0.3827], ["C", 0.1667, 0.6667, 0.3687], ["C", 0.3333, 0.0, 0.3687], ["C", 0.1667, 0.1667, 0.3687], ["C", 0.3333, 0.5, 0.3687], ["C", 0.5, 0.8333, 0.3687], ["C", 0.5, 0.3333, 0.3687], ["C", 0.6667, 0.6667, 0.3687], ["C", 0.8333, 0.0, 0.3687], ["C", 0.6667, 0.1667, 0.3687], ["C", 0.8333, 0.5, 0.3687], ["C", 0.0, 0.8333, 0.3687], ["C", 0.0, 0.3333, 0.3687], ["H", 0.1667, 0.6667, 0.3451], ["H", 0.3333, 0.0, 0.3451], ["H", 0.1667, 0.1667, 0.3451], ["H", 0.3333, 0.5, 0.3451], ["H", 0.5, 0.8333, 0.3451], ["H", 0.5, 0.3333, 0.3451], ["H", 0.6667, 0.6667, 0.3451], ["H", 0.8333, 0.0, 0.3451], ["H", 0.6667, 0.1667, 0.3451], ["H", 0.8333, 0.5, 0.3451], ["H", 0.0, 0.8333, 0.3451], ["H", 0.0, 0.3333, 0.3451], ["Si", 0.9992, 0.5041, 0.9991], ["Si", 0.1659, 0.8337, 0.0043], ["Si", 0.0076, 0.0048, 0.0002], ["Si", 0.1682, 0.3344, 0.0003], ["Si", 0.3312, 0.6689, 1.0], ["Si", 0.3344, 0.1651, 0.9998], ["Si", 0.5008, 0.4998, 0.9984], ["Si", 0.6697, 0.836, 0.9981], ["Si", 0.4965, 0.9962, 0.9998], ["Si", 0.6651, 0.3319, 0.9994], ["Si", 0.8345, 0.6717, 0.9995], ["Si", 0.8341, 0.1689, 0.9984], ["C", 0.1653, 0.6661, 0.0149], ["C", 0.3342, 0.0004, 0.015], ["C", 0.1707, 0.1698, 0.0146], ["C", 0.335, 0.5024, 0.0133], ["C", 0.5014, 0.8332, 0.0135], ["C", 0.4999, 0.3335, 0.0135], ["C", 0.6663, 0.668, 0.0132], ["C", 0.8362, 0.0025, 0.0128], ["C", 0.6653, 0.1648, 0.0132], ["C", 0.8319, 0.5018, 0.0132], ["C", 0.9996, 0.8348, 0.0149], ["C", 0.0001, 0.3359, 0.0132], ["Si", 0.1663, 0.6663, 0.0562], ["Si", 0.3335, 0.0001, 0.0562], ["Si", 0.1675, 0.1675, 0.0557], ["Si", 0.334, 0.5005, 0.0551], ["Si", 0.5008, 0.8333, 0.0552], ["Si", 0.5, 0.3336, 0.0552], ["Si", 0.6663, 0.6668, 0.055], ["Si", 0.8336, 0.0005, 0.0549], ["Si", 0.6665, 0.1662, 0.0551], ["Si", 0.8328, 0.5002, 0.0551], ["Si", 0.9998, 0.8334, 0.0562], ["Si", 0.9997, 0.3336, 0.055], ["C", 0.1667, 0.5, 0.0694], ["C", 0.3333, 0.8333, 0.0694], ["C", 0.1667, 1.0, 0.0694], ["C", 0.3333, 0.3333, 0.0694], ["C", 0.5, 0.6667, 0.0694], ["C", 0.5, 0.1667, 0.0694], ["C", 0.6667, 0.5, 0.0694], ["C", 0.8333, 0.8333, 0.0694], ["C", 0.6667, 1.0, 0.0694], ["C", 0.8333, 0.3333, 0.0694], ["C", 0.0, 0.6667, 0.0694], ["C", 0.0, 0.1667, 0.0694], ["Si", 0.1667, 0.5, 0.1112], ["Si", 0.3333, 0.8333, 0.1112], ["Si", 0.1667, 1.0, 0.1112], ["Si", 0.3333, 0.3333, 0.1112], ["Si", 0.5, 0.6667, 0.1112], ["Si", 0.5, 0.1667, 0.1112], ["Si", 0.6667, 0.5, 0.1112], ["Si", 0.8333, 0.8333, 0.1112], ["Si", 0.6667, 1.0, 0.1112], ["Si", 0.8333, 0.3333, 0.1112], ["Si", 0.0, 0.6667, 0.1112], ["Si", 0.0, 0.1667, 0.1112], ["C", 0.1667, 0.6667, 0.1251], ["C", 0.3333, 0.0, 0.1251], ["C", 0.1667, 0.1667, 0.1251], ["C", 0.3333, 0.5, 0.1251], ["C", 0.5, 0.8333, 0.1251], ["C", 0.5, 0.3333, 0.1251], ["C", 0.6667, 0.6667, 0.1251], ["C", 0.8333, 0.0, 0.1251], ["C", 0.6667, 0.1667, 0.1251], ["C", 0.8333, 0.5, 0.1251], ["C", 0.0, 0.8333, 0.1251], ["C", 0.0, 0.3333, 0.1251], ["Si", 0.1667, 0.6667, 0.1668], ["Si", 0.3333, 0.0, 0.1668], ["Si", 0.1667, 0.1667, 0.1668], ["Si", 0.3333, 0.5, 0.1668], ["Si", 0.5, 0.8333, 0.1668], ["Si", 0.5, 0.3333, 0.1668], ["Si", 0.6667, 0.6667, 0.1668], ["Si", 0.8333, 0.0, 0.1668], ["Si", 0.6667, 0.1667, 0.1668], ["Si", 0.8333, 0.5, 0.1668], ["Si", 0.0, 0.8333, 0.1668], ["Si", 0.0, 0.3333, 0.1668], ["C", 1.0, 0.5, 0.1805], ["C", 0.1667, 0.8333, 0.1805], ["C", 0.0, 0.0, 0.1805], ["C", 0.1667, 0.3333, 0.1805], ["C", 0.3333, 0.6667, 0.1805], ["C", 0.3333, 0.1667, 0.1805], ["C", 0.5, 0.5, 0.1805], ["C", 0.6667, 0.8333, 0.1805], ["C", 0.5, 1.0, 0.1805], ["C", 0.6667, 0.3333, 0.1805], ["C", 0.8333, 0.6667, 0.1805], ["C", 0.8333, 0.1667, 0.1805], ["Si", 1.0, 0.5, 0.2224], ["Si", 0.1667, 0.8333, 0.2224], ["Si", 0.0, 0.0, 0.2224], ["Si", 0.1667, 0.3333, 0.2224], ["Si", 0.3333, 0.6667, 0.2224], ["Si", 0.3333, 0.1667, 0.2224], ["Si", 0.5, 0.5, 0.2224], ["Si", 0.6667, 0.8333, 0.2224], ["Si", 0.5, 1.0, 0.2224], ["Si", 0.6667, 0.3333, 0.2224], ["Si", 0.8333, 0.6667, 0.2224], ["Si", 0.8333, 0.1667, 0.2224], ["C", 0.1667, 0.6667, 0.2363], ["C", 0.3333, 0.0, 0.2363], ["C", 0.1667, 0.1667, 0.2363], ["C", 0.3333, 0.5, 0.2363], ["C", 0.5, 0.8333, 0.2363], ["C", 0.5, 0.3333, 0.2363], ["C", 0.6667, 0.6667, 0.2363], ["C", 0.8333, 0.0, 0.2363], ["C", 0.6667, 0.1667, 0.2363], ["C", 0.8333, 0.5, 0.2363], ["C", 0.0, 0.8333, 0.2363], ["C", 0.0, 0.3333, 0.2363], ["H", 0.1667, 0.6667, 0.2599], ["H", 0.3333, 0.0, 0.2599], ["H", 0.1667, 0.1667, 0.2599], ["H", 0.3333, 0.5, 0.2599], ["H", 0.5, 0.8333, 0.2599], ["H", 0.5, 0.3333, 0.2599], ["H", 0.6667, 0.6667, 0.2599], ["H", 0.8333, 0.0, 0.2599], ["H", 0.6667, 0.1667, 0.2599], ["H", 0.8333, 0.5, 0.2599], ["H", 0.0, 0.8333, 0.2599], ["H", 0.0, 0.3333, 0.2599], ["Tm", 0.3417, 0.3554, 0.6678], ["Tm", 0.1666, 0.9911, 0.6685], ["O", 0.6246, 0.6101, 0.7976], ["O", 0.1998, 0.0478, 0.7532], ["O", 0.6451, 0.8342, 0.6401], ["Tm", 0.8148, 0.3798, 0.8579], ["O", 0.9949, 0.1092, 0.912], ["O", 0.3498, 0.7599, 0.9023], ["O", 0.2184, 0.756, 0.7377], ["Tm", 0.6977, 0.8527, 0.8053], ["La", 0.4577, 0.9247, 0.8636], ["Tm", 0.8345, 0.5967, 0.7994], ["O", 0.4996, 0.3782, 0.8972], ["O", 0.8511, 0.5974, 0.7502], ["O", 0.2183, 0.5258, 0.8049], ["Tm", 0.0024, 0.3129, 0.6713], ["O", 0.9965, 0.3402, 0.8539], ["La", 0.3531, 0.6922, 0.6892], ["O", 0.8545, 0.8537, 0.8394], ["O", 0.1678, 0.0483, 0.8571], ["O", 0.3996, 0.3764, 0.8378], ["O", 0.3281, 0.6602, 0.6425], ["O", 0.8422, 0.6913, 0.9638], ["La", 0.2415, 0.8507, 0.9343], ["O", 0.8295, 0.5865, 0.8516], ["La", 0.0182, 0.3638, 0.9302], ["O", 0.5008, 0.7355, 0.8426], ["O", 0.5835, 0.1371, 0.7248], ["O", 0.8456, 0.4068, 0.809], ["O", 0.6098, 0.4103, 0.7107], ["O", 0.6624, 0.3273, 0.9635], ["La", 0.2314, 0.5535, 0.8602], ["O", 0.0295, 0.0056, 0.9651], ["La", 0.7109, 0.0035, 0.7388], ["O", 0.861, 0.3695, 0.6953], ["La", 0.8979, 0.0746, 0.8655], ["O", 0.9925, 0.8288, 0.6972], ["O", 0.5973, 0.3215, 0.7706], ["O", 0.0498, 0.7801, 0.7921], ["Tm", 0.0274, 0.8065, 0.8634], ["O", 0.3618, 0.0045, 0.8122], ["La", 0.6265, 0.6024, 0.741], ["O", 0.8327, 0.1769, 0.9624], ["O", 0.2214, 0.4332, 0.6968], ["Tm", 0.3579, 0.437, 0.7967], ["O", 0.1405, 0.242, 0.79], ["La", 0.2519, 0.2326, 0.928], ["O", 0.6761, 0.839, 0.9619], ["Tm", 0.9816, 0.3089, 0.8021], ["O", 0.1498, 0.8186, 0.6428], ["O", 0.2779, 0.1784, 0.6994], ["O", 0.6945, 0.7063, 0.9058], ["O", 0.5028, 0.5071, 0.6416], ["La", 0.284, 0.7708, 0.7886], ["La", 0.6333, 0.1339, 0.9284], ["La", 0.1515, 0.0303, 0.805], ["O", 0.6805, 0.0216, 0.8883], ["O", 0.1813, 0.7377, 0.8517], ["O", 0.1704, 0.3317, 0.9644], ["O", 0.4759, 0.9826, 0.964], ["Tm", 0.404, 0.2107, 0.8649], ["La", 0.1287, 0.2269, 0.7352], ["O", 0.3852, 0.3989, 0.7511], ["O", 0.7979, 0.8709, 0.763], ["O", 0.8247, 0.1646, 0.6434], ["O", 0.8238, 0.6976, 0.6402], ["La", 0.8058, 0.8863, 0.6731], ["O", 0.596, 0.2121, 0.8502], ["La", 0.8935, 0.5821, 0.6707], ["La", 0.4668, 0.6598, 0.9299], ["O", 0.8008, 0.0921, 0.8173], ["La", 0.609, 0.1533, 0.7997], ["O", 0.3345, 0.1726, 0.6418], ["O", 0.3189, 0.678, 0.9645], ["O", 0.0066, 0.4893, 0.6421], ["O", 0.248, 0.4476, 0.9056], ["La", 0.7173, 0.5075, 0.9287], ["La", 0.6126, 0.601, 0.8583], ["O", 0.5823, 0.7705, 0.7095], ["O", 0.3939, 0.0494, 0.9012], ["Tm", 0.8769, 0.8832, 0.933], ["Tm", 0.7726, 0.3677, 0.7382], ["O", 0.3334, 0.1488, 0.9643], ["O", 0.87, 0.2486, 0.7595], ["O", 0.815, 0.3679, 0.9056], ["O", 0.0233, 0.8159, 0.9096], ["O", 0.5025, 0.4974, 0.9623], ["O", 0.9249, 0.1166, 0.7021], ["Tm", 0.0569, 0.812, 0.7418], ["Tm", 0.4356, 0.2244, 0.7358], ["O", 0.5466, 0.9041, 0.7811], ["O", 0.0133, 0.0072, 0.6417], ["O", 0.686, 0.3689, 0.6416], ["O", 0.1645, 0.3219, 0.6407], ["O", 0.0046, 0.5186, 0.9634], ["La", 0.6227, 0.1817, 0.6717], ["O", 0.4842, 0.9914, 0.6427]]}, "structure_after_r2scan": {"lattice_angstrom": [[9.228, 5.328, 0.0], [-9.228, 5.328, 0.0], [0.0, 0.0, 45.294]], "sites_fractional": [["Si", 0.003, 0.4973, 0.6052], ["Si", 0.1626, 0.8267, 0.6055], ["Si", 0.0025, 0.001, 0.6044], ["Si", 0.168, 0.3311, 0.604], ["Si", 0.3319, 0.6643, 0.606], ["Si", 0.3349, 0.167, 0.6044], ["Si", 0.5014, 0.503, 0.6054], ["Si", 0.6601, 0.832, 0.6044], ["Si", 0.4933, 0.995, 0.6063], ["Si", 0.6695, 0.3404, 0.6052], ["Si", 0.8301, 0.6734, 0.604], ["Si", 0.83, 0.1636, 0.606], ["C", 0.1663, 0.664, 0.5914], ["C", 0.3296, 0.997, 0.5918], ["C", 0.168, 0.166, 0.5905], ["C", 0.333, 0.4996, 0.5913], ["C", 0.4955, 0.8323, 0.5911], ["C", 0.5011, 0.3349, 0.5913], ["C", 0.6637, 0.6678, 0.5903], ["C", 0.8327, 0.9992, 0.5919], ["C", 0.6639, 0.1666, 0.5928], ["C", 0.8371, 0.5051, 0.5919], ["C", 0.0005, 0.8343, 0.5908], ["C", 0.9984, 0.3295, 0.5915], ["Si", 0.1667, 0.6662, 0.5497], ["Si", 0.3325, 0.9991, 0.5498], ["Si", 0.1669, 0.1663, 0.5492], ["Si", 0.3335, 0.5002, 0.5497], ["Si", 0.4987, 0.8329, 0.5496], ["Si", 0.5002, 0.3336, 0.5496], ["Si", 0.6657, 0.6667, 0.5492], ["Si", 0.8333, 0.9999, 0.5498], ["Si", 0.6658, 0.1663, 0.5502], ["Si", 0.8343, 0.5012, 0.5498], ["Si", 0.0003, 0.8336, 0.5494], ["Si", 0.9995, 0.3324, 0.5496], ["C", 0.1667, 0.5, 0.5357], ["C", 0.3333, 0.8333, 0.5357], ["C", 0.1667, 1.0, 0.5357], ["C", 0.3333, 0.3333, 0.5357], ["C", 0.5, 0.6667, 0.5357], ["C", 0.5, 0.1667, 0.5357], ["C", 0.6667, 0.5, 0.5357], ["C", 0.8333, 0.8333, 0.5357], ["C", 0.6667, 1.0, 0.5357], ["C", 0.8333, 0.3333, 0.5357], ["C", 0.0, 0.6667, 0.5357], ["C", 0.0, 0.1667, 0.5357], ["Si", 0.1667, 0.5, 0.4938], ["Si", 0.3333, 0.8333, 0.4938], ["Si", 0.1667, 1.0, 0.4938], ["Si", 0.3333, 0.3333, 0.4938], ["Si", 0.5, 0.6667, 0.4938], ["Si", 0.5, 0.1667, 0.4938], ["Si", 0.6667, 0.5, 0.4938], ["Si", 0.8333, 0.8333, 0.4938], ["Si", 0.6667, 1.0, 0.4938], ["Si", 0.8333, 0.3333, 0.4938], ["Si", 0.0, 0.6667, 0.4938], ["Si", 0.0, 0.1667, 0.4938], ["C", 0.1667, 0.6667, 0.4799], ["C", 0.3333, 0.0, 0.4799], ["C", 0.1667, 0.1667, 0.4799], ["C", 0.3333, 0.5, 0.4799], ["C", 0.5, 0.8333, 0.4799], ["C", 0.5, 0.3333, 0.4799], ["C", 0.6667, 0.6667, 0.4799], ["C", 0.8333, 0.0, 0.4799], ["C", 0.6667, 0.1667, 0.4799], ["C", 0.8333, 0.5, 0.4799], ["C", 0.0, 0.8333, 0.4799], ["C", 0.0, 0.3333, 0.4799], ["Si", 0.1667, 0.6667, 0.4382], ["Si", 0.3333, 0.0, 0.4382], ["Si", 0.1667, 0.1667, 0.4382], ["Si", 0.3333, 0.5, 0.4382], ["Si", 0.5, 0.8333, 0.4382], ["Si", 0.5, 0.3333, 0.4382], ["Si", 0.6667, 0.6667, 0.4382], ["Si", 0.8333, 0.0, 0.4382], ["Si", 0.6667, 0.1667, 0.4382], ["Si", 0.8333, 0.5, 0.4382], ["Si", 0.0, 0.8333, 0.4382], ["Si", 0.0, 0.3333, 0.4382], ["C", 1.0, 0.5, 0.4245], ["C", 0.1667, 0.8333, 0.4245], ["C", 0.0, 0.0, 0.4245], ["C", 0.1667, 0.3333, 0.4245], ["C", 0.3333, 0.6667, 0.4245], ["C", 0.3333, 0.1667, 0.4245], ["C", 0.5, 0.5, 0.4245], ["C", 0.6667, 0.8333, 0.4245], ["C", 0.5, 1.0, 0.4245], ["C", 0.6667, 0.3333, 0.4245], ["C", 0.8333, 0.6667, 0.4245], ["C", 0.8333, 0.1667, 0.4245], ["Si", 1.0, 0.5, 0.3827], ["Si", 0.1667, 0.8333, 0.3827], ["Si", 0.0, 0.0, 0.3827], ["Si", 0.1667, 0.3333, 0.3827], ["Si", 0.3333, 0.6667, 0.3827], ["Si", 0.3333, 0.1667, 0.3827], ["Si", 0.5, 0.5, 0.3827], ["Si", 0.6667, 0.8333, 0.3827], ["Si", 0.5, 1.0, 0.3827], ["Si", 0.6667, 0.3333, 0.3827], ["Si", 0.8333, 0.6667, 0.3827], ["Si", 0.8333, 0.1667, 0.3827], ["C", 0.1667, 0.6667, 0.3687], ["C", 0.3333, 0.0, 0.3687], ["C", 0.1667, 0.1667, 0.3687], ["C", 0.3333, 0.5, 0.3687], ["C", 0.5, 0.8333, 0.3687], ["C", 0.5, 0.3333, 0.3687], ["C", 0.6667, 0.6667, 0.3687], ["C", 0.8333, 0.0, 0.3687], ["C", 0.6667, 0.1667, 0.3687], ["C", 0.8333, 0.5, 0.3687], ["C", 0.0, 0.8333, 0.3687], ["C", 0.0, 0.3333, 0.3687], ["H", 0.1667, 0.6667, 0.3451], ["H", 0.3333, 0.0, 0.3451], ["H", 0.1667, 0.1667, 0.3451], ["H", 0.3333, 0.5, 0.3451], ["H", 0.5, 0.8333, 0.3451], ["H", 0.5, 0.3333, 0.3451], ["H", 0.6667, 0.6667, 0.3451], ["H", 0.8333, 0.0, 0.3451], ["H", 0.6667, 0.1667, 0.3451], ["H", 0.8333, 0.5, 0.3451], ["H", 0.0, 0.8333, 0.3451], ["H", 0.0, 0.3333, 0.3451], ["Si", 0.9978, 0.5021, 0.9984], ["Si", 0.1652, 0.833, 0.01], ["Si", 0.0081, 0.0046, 0.0003], ["Si", 0.1687, 0.3329, 0.0002], ["Si", 0.3335, 0.6678, 0.9997], ["Si", 0.3344, 0.1653, 0.0], ["Si", 0.5012, 0.4979, 0.9986], ["Si", 0.6703, 0.8343, 0.998], ["Si", 0.4978, 0.9945, 0.9995], ["Si", 0.6648, 0.3302, 0.9992], ["Si", 0.833, 0.6685, 0.9998], ["Si", 0.8337, 0.1668, 0.9982], ["C", 0.1657, 0.6654, 0.0143], ["C", 0.3343, 0.9991, 0.0148], ["C", 0.1706, 0.1687, 0.0147], ["C", 0.335, 0.5012, 0.0131], ["C", 0.5022, 0.8321, 0.0133], ["C", 0.5003, 0.3321, 0.0136], ["C", 0.6664, 0.6667, 0.0132], ["C", 0.8366, 0.0012, 0.0126], ["C", 0.6653, 0.1636, 0.013], ["C", 0.8319, 0.5, 0.013], ["C", 0.9988, 0.8334, 0.0151], ["C", 0.0003, 0.335, 0.0126], ["Si", 0.1663, 0.6655, 0.0566], ["Si", 0.3342, 0.0006, 0.0568], ["Si", 0.1674, 0.1677, 0.0557], ["Si", 0.3345, 0.5004, 0.055], ["Si", 0.5014, 0.833, 0.0551], ["Si", 0.5, 0.3337, 0.0551], ["Si", 0.6659, 0.6661, 0.0549], ["Si", 0.8337, 0.0006, 0.0547], ["Si", 0.6667, 0.1658, 0.0549], ["Si", 0.8323, 0.4993, 0.055], ["Si", 0.9988, 0.8331, 0.0569], ["Si", 0.9993, 0.3332, 0.0548], ["C", 0.1667, 0.5, 0.0694], ["C", 0.3333, 0.8333, 0.0694], ["C", 0.1667, 1.0, 0.0694], ["C", 0.3333, 0.3333, 0.0694], ["C", 0.5, 0.6667, 0.0694], ["C", 0.5, 0.1667, 0.0694], ["C", 0.6667, 0.5, 0.0694], ["C", 0.8333, 0.8333, 0.0694], ["C", 0.6667, 1.0, 0.0694], ["C", 0.8333, 0.3333, 0.0694], ["C", 0.0, 0.6667, 0.0694], ["C", 0.0, 0.1667, 0.0694], ["Si", 0.1667, 0.5, 0.1112], ["Si", 0.3333, 0.8333, 0.1112], ["Si", 0.1667, 1.0, 0.1112], ["Si", 0.3333, 0.3333, 0.1112], ["Si", 0.5, 0.6667, 0.1112], ["Si", 0.5, 0.1667, 0.1112], ["Si", 0.6667, 0.5, 0.1112], ["Si", 0.8333, 0.8333, 0.1112], ["Si", 0.6667, 1.0, 0.1112], ["Si", 0.8333, 0.3333, 0.1112], ["Si", 0.0, 0.6667, 0.1112], ["Si", 0.0, 0.1667, 0.1112], ["C", 0.1667, 0.6667, 0.1251], ["C", 0.3333, 0.0, 0.1251], ["C", 0.1667, 0.1667, 0.1251], ["C", 0.3333, 0.5, 0.1251], ["C", 0.5, 0.8333, 0.1251], ["C", 0.5, 0.3333, 0.1251], ["C", 0.6667, 0.6667, 0.1251], ["C", 0.8333, 0.0, 0.1251], ["C", 0.6667, 0.1667, 0.1251], ["C", 0.8333, 0.5, 0.1251], ["C", 0.0, 0.8333, 0.1251], ["C", 0.0, 0.3333, 0.1251], ["Si", 0.1667, 0.6667, 0.1668], ["Si", 0.3333, 0.0, 0.1668], ["Si", 0.1667, 0.1667, 0.1668], ["Si", 0.3333, 0.5, 0.1668], ["Si", 0.5, 0.8333, 0.1668], ["Si", 0.5, 0.3333, 0.1668], ["Si", 0.6667, 0.6667, 0.1668], ["Si", 0.8333, 0.0, 0.1668], ["Si", 0.6667, 0.1667, 0.1668], ["Si", 0.8333, 0.5, 0.1668], ["Si", 0.0, 0.8333, 0.1668], ["Si", 0.0, 0.3333, 0.1668], ["C", 1.0, 0.5, 0.1805], ["C", 0.1667, 0.8333, 0.1805], ["C", 0.0, 0.0, 0.1805], ["C", 0.1667, 0.3333, 0.1805], ["C", 0.3333, 0.6667, 0.1805], ["C", 0.3333, 0.1667, 0.1805], ["C", 0.5, 0.5, 0.1805], ["C", 0.6667, 0.8333, 0.1805], ["C", 0.5, 1.0, 0.1805], ["C", 0.6667, 0.3333, 0.1805], ["C", 0.8333, 0.6667, 0.1805], ["C", 0.8333, 0.1667, 0.1805], ["Si", 1.0, 0.5, 0.2224], ["Si", 0.1667, 0.8333, 0.2224], ["Si", 0.0, 0.0, 0.2224], ["Si", 0.1667, 0.3333, 0.2224], ["Si", 0.3333, 0.6667, 0.2224], ["Si", 0.3333, 0.1667, 0.2224], ["Si", 0.5, 0.5, 0.2224], ["Si", 0.6667, 0.8333, 0.2224], ["Si", 0.5, 1.0, 0.2224], ["Si", 0.6667, 0.3333, 0.2224], ["Si", 0.8333, 0.6667, 0.2224], ["Si", 0.8333, 0.1667, 0.2224], ["C", 0.1667, 0.6667, 0.2363], ["C", 0.3333, 0.0, 0.2363], ["C", 0.1667, 0.1667, 0.2363], ["C", 0.3333, 0.5, 0.2363], ["C", 0.5, 0.8333, 0.2363], ["C", 0.5, 0.3333, 0.2363], ["C", 0.6667, 0.6667, 0.2363], ["C", 0.8333, 0.0, 0.2363], ["C", 0.6667, 0.1667, 0.2363], ["C", 0.8333, 0.5, 0.2363], ["C", 0.0, 0.8333, 0.2363], ["C", 0.0, 0.3333, 0.2363], ["H", 0.1667, 0.6667, 0.2599], ["H", 0.3333, 0.0, 0.2599], ["H", 0.1667, 0.1667, 0.2599], ["H", 0.3333, 0.5, 0.2599], ["H", 0.5, 0.8333, 0.2599], ["H", 0.5, 0.3333, 0.2599], ["H", 0.6667, 0.6667, 0.2599], ["H", 0.8333, 0.0, 0.2599], ["H", 0.6667, 0.1667, 0.2599], ["H", 0.8333, 0.5, 0.2599], ["H", 0.0, 0.8333, 0.2599], ["H", 0.0, 0.3333, 0.2599], ["Tm", 0.3485, 0.3504, 0.6677], ["Tm", 0.1692, 0.9855, 0.6673], ["O", 0.624, 0.5955, 0.7973], ["O", 0.2018, 0.0357, 0.7531], ["O", 0.6483, 0.8341, 0.64], ["Tm", 0.8164, 0.3655, 0.8575], ["O", 0.0007, 0.1028, 0.9115], ["O", 0.3509, 0.7499, 0.902], ["O", 0.221, 0.7453, 0.7369], ["Tm", 0.6997, 0.8384, 0.8052], ["La", 0.4637, 0.9138, 0.8631], ["Tm", 0.8349, 0.5844, 0.7992], ["O", 0.511, 0.3686, 0.8969], ["O", 0.8523, 0.5852, 0.7496], ["O", 0.2218, 0.5141, 0.8041], ["Tm", 0.0064, 0.3078, 0.6707], ["O", 1.0, 0.3268, 0.8531], ["La", 0.3522, 0.6862, 0.6888], ["O", 0.8647, 0.8446, 0.8377], ["O", 0.168, 0.0356, 0.857], ["O", 0.4002, 0.3675, 0.8388], ["O", 0.327, 0.6579, 0.6421], ["O", 0.845, 0.6909, 0.9641], ["La", 0.2459, 0.8381, 0.9334], ["O", 0.8306, 0.5731, 0.8513], ["La", 0.0198, 0.3555, 0.9308], ["O", 0.5046, 0.7234, 0.8422], ["O", 0.5888, 0.1257, 0.7248], ["O", 0.848, 0.3946, 0.8084], ["O", 0.6084, 0.3969, 0.7097], ["O", 0.6634, 0.3251, 0.9632], ["La", 0.2348, 0.5405, 0.8599], ["O", 0.0319, 0.0007, 0.9653], ["La", 0.7162, 0.9916, 0.7387], ["O", 0.8673, 0.3666, 0.6952], ["La", 0.9033, 0.0637, 0.865], ["O", 0.9946, 0.8189, 0.6964], ["O", 0.5999, 0.3092, 0.7703], ["O", 0.052, 0.7666, 0.7912], ["Tm", 0.0294, 0.7937, 0.8635], ["O", 0.363, 0.9919, 0.8121], ["La", 0.6274, 0.5873, 0.74], ["O", 0.8315, 0.1722, 0.962], ["O", 0.2233, 0.4255, 0.6966], ["Tm", 0.3649, 0.4276, 0.7968], ["O", 0.1457, 0.2307, 0.7899], ["La", 0.2553, 0.2258, 0.9282], ["O", 0.6769, 0.8354, 0.9617], ["Tm", 0.987, 0.2981, 0.8019], ["O", 0.1499, 0.8135, 0.6418], ["O", 0.2798, 0.1692, 0.6993], ["O", 0.6973, 0.6995, 0.9057], ["O", 0.5037, 0.5051, 0.6412], ["La", 0.2847, 0.758, 0.7883], ["La", 0.6323, 0.1309, 0.9282], ["La", 0.1466, 0.0149, 0.8047], ["O", 0.6855, 0.0191, 0.8881], ["O", 0.1821, 0.7231, 0.8514], ["O", 0.1722, 0.3269, 0.9643], ["O", 0.4745, 0.9791, 0.9638], ["Tm", 0.405, 0.1979, 0.8647], ["La", 0.1313, 0.2184, 0.7348], ["O", 0.3893, 0.3875, 0.7508], ["O", 0.8013, 0.8569, 0.7629], ["O", 0.8266, 0.162, 0.6428], ["O", 0.8243, 0.693, 0.64], ["La", 0.8077, 0.8766, 0.6726], ["O", 0.5969, 0.2002, 0.8495], ["La", 0.8931, 0.5753, 0.67], ["La", 0.4704, 0.6504, 0.9304], ["O", 0.8038, 0.0795, 0.817], ["La", 0.61, 0.1398, 0.7991], ["O", 0.3338, 0.1692, 0.641], ["O", 0.3198, 0.6751, 0.964], ["O", 0.0073, 0.4846, 0.6417], ["O", 0.2524, 0.4396, 0.9055], ["La", 0.7324, 0.5074, 0.9288], ["La", 0.613, 0.5845, 0.8591], ["O", 0.5882, 0.7617, 0.7092], ["O", 0.3919, 0.0367, 0.901], ["Tm", 0.8772, 0.8782, 0.9336], ["Tm", 0.7791, 0.3564, 0.7382], ["O", 0.3348, 0.1459, 0.9646], ["O", 0.8783, 0.238, 0.7589], ["O", 0.8228, 0.3633, 0.9053], ["O", 0.0212, 0.8002, 0.91], ["O", 0.5039, 0.4939, 0.9623], ["O", 0.9279, 0.1091, 0.7017], ["Tm", 0.0579, 0.801, 0.7413], ["Tm", 0.4359, 0.2095, 0.7355], ["O", 0.5483, 0.891, 0.7812], ["O", 0.0141, 0.0037, 0.6413], ["O", 0.6842, 0.3627, 0.6414], ["O", 0.1707, 0.3209, 0.6403], ["O", 0.0054, 0.5191, 0.9626], ["La", 0.628, 0.1762, 0.6711], ["O", 0.4824, 0.9908, 0.6426]]}, "definitions": "The barrier for holes is the channel's valence edge less the insulator's, and that for electrons is the insulator's conduction edge less the channel's. By our own rule, the glass's valence edge passes over one filled level for every 20 anions, which in oxides usually puts it 0.2 to 0.7 eV under the highest, and with nitrogen can put it further. Its conduction edge passes over up to as many empty levels that are spread over fewer than ten atoms.", "run_times": ["r²SCAN and HSE06 on the channel's crystal in our DFT code (8 atoms): 8 s on 16 vCPUs (Intel Xeon).", "melt, quench and vibrations of the glass with PET-MAD, 6 runs (95 atoms): 952 to 1,703 s each on 4 vCPUs (AMD EPYC, Intel Xeon).", "r²SCAN relaxation of the glass in our DFT code, 6 runs (95 atoms): 260 to 1,126 s each on 16 vCPUs (Intel Xeon).", "levels of the glass in our DFT code, once with HSE06 and twice with dielectric-dependent PBE0, 6 runs (95 atoms): 362 to 819 s each on 16 vCPUs (Intel Xeon).", "melt and quench of the insulator on the channel with PET-MAD, 10 runs (265 atoms): 527 to 1,507 s each on 16 vCPUs (AMD EPYC, Intel Xeon).", "r²SCAN relaxation of the stack in our DFT code, 10 runs (361 atoms): 283 to 789 s each on 16 vCPUs (Intel Xeon)."]}